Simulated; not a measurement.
{"formula": "RbLiBaF4", "space_group": "Cmcm", "property": "band gap", "method": {"name": "HSE06, without phonons or spin–orbit coupling, but for the values that name the coupling", "program": "dft"}, "notes": ["Coordinates of k are in the reciprocal axes of the conventional cell."], "structure": {"cell": {"a": 5.595, "b": 14.134, "c": 5.564}, "sites": [["Rb", "4c", 0, 0.1042, 0.25], ["Li", "4c", 0, 0.7651, 0.25], ["Ba", "4c", 0, 0.3783, 0.25], ["F", "4c", 0, 0.5659, 0.25], ["F", "4c", 0, 0.904, 0.25], ["F", "8d", 0.25, 0.25, 0]], "relaxed_in": "r²SCAN", "starting_structure": "a calculated one from the Alexandria database"}, "values": {"band_gap_eV": 8.83, "gap_type": "direct", "valence_top_at": "Γ", "conduction_bottom_at": "Γ", "least_direct_gap_eV": 8.83, "band_gap_with_spin_orbit_eV": 8.83}, "ground_state": {"method": "r²SCAN", "program": "dft", "energy_above_hull_meV_per_atom": 22, "band_gap_eV": 7.54, "magnetic_order": "none"}, "notes_on_the_results": {"notes": ["The valence bands are as high at the zone-boundary point k = (0, 1, 0), to within 0.01 eV.", "Spin–orbit coupling doesn't change the gap in r²SCAN on this structure, and so is taken not to change HSE06's."], "on_the_method": {"known_error": "In our tests on 19 halides to which it gave over 6 eV, HSE06 was 2 eV narrower than the measured gap on average."}}, "run_times": {"this_property": ["HSE06 single point with band energies (14 atoms, 32 k-points, bands at 2 k-points): 23 s on 16 vCPUs (Intel Xeon).", "r²SCAN+SOC single point with band energies (14 atoms, 48 k-points, with a search for the band edges over many further k-points): 20 s on 16 vCPUs (Intel Xeon).", "Together these used 11 vCPU-minutes.", "Of these, the runs added for a study of the band edges with spin–orbit coupling (methods run: r²SCAN+SOC) used 5.3 vCPU-minutes.", "A calculation may also rest on runs that weren't added for it."]}}